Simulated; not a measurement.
{"material": "amorphous Ge₄₄Te₃₂Se₂₄", "nominal_atomic_percent": {"Ge": 44.0, "Se": 24.0, "Te": 32.0}, "how_its_cells_were_made": "A learned potential (a NEP) cooled 6 melts of about 100 atoms (starting temperature 1200 K) at 0.7 to 2.1 K/ps, under 0.3 GPa, and another, PET-MAD, annealed them. VASP, in r²SCAN+rVV10 without spin, then relaxed each glass's atoms and volume at 0 K. The melts were cooled under a load, which was chosen to bring six trial glasses near their measured densities. So fast a quench leaves more disorder than a real glass has, and the composition may really crystallise or unmix.", "cell": "Number 3 of 6. One cell's values scatter about the glass's.", "atoms_in_the_cell": {"Ge": 44, "Se": 24, "Te": 32}, "structure": {"method": "A learned potential's quench, last relaxed in r²SCAN+rVV10 by our DFT code.", "cubic_cell_side_angstrom": 14.366, "positions_angstrom": {"Ge": [[5.18, 11.85, 14.34], [13.71, 11.43, 13.49], [4.33, 5.89, 4.95], [9.65, 2.18, 7.09], [4.8, 7.91, 0.07], [4.44, 1.12, 6.63], [6.95, 12.46, 11.3], [4.35, 8.0, 10.8], [12.95, 2.87, 3.43], [10.82, 12.93, 11.48], [0.65, 5.39, 6.17], [0.94, 6.2, 10.32], [3.06, 8.2, 7.74], [2.31, 14.33, 8.07], [6.36, 3.86, 0.04], [3.98, 9.34, 4.68], [8.87, 6.03, 7.94], [7.1, 0.37, 5.0], [0.51, 2.16, 13.68], [9.53, 0.66, 11.56], [8.24, 9.45, 0.52], [4.59, 2.32, 11.16], [10.82, 10.24, 4.07], [5.88, 1.73, 13.24], [9.33, 7.88, 5.44], [9.37, 10.11, 10.35], [0.27, 9.62, 4.99], [13.9, 4.49, 13.95], [3.15, 5.8, 13.84], [0.85, 7.83, 6.66], [0.94, 10.39, 10.41], [8.37, 12.54, 7.77], [12.69, 13.58, 4.09], [10.58, 3.09, 0.26], [9.92, 7.59, 10.7], [12.32, 7.9, 13.84], [1.0, 14.22, 11.22], [5.33, 9.88, 2.71], [9.27, 2.22, 3.56], [7.62, 4.38, 10.72], [13.66, 2.22, 7.67], [4.69, 1.59, 2.44], [1.73, 4.42, 2.71], [13.41, 11.28, 1.58]], "Se": [[3.52, 6.33, 9.11], [9.79, 4.13, 8.91], [7.28, 10.73, 9.27], [10.98, 11.72, 9.41], [12.65, 9.77, 12.19], [1.05, 2.23, 1.68], [2.8, 4.42, 6.24], [12.06, 4.76, 1.12], [10.49, 7.73, 7.54], [5.64, 3.48, 9.4], [9.13, 11.46, 12.44], [2.74, 7.5, 3.79], [11.01, 7.88, 3.75], [6.63, 11.7, 2.07], [1.0, 5.94, 0.87], [1.28, 2.02, 8.96], [0.23, 13.05, 2.6], [12.59, 13.5, 12.94], [5.12, 8.18, 6.46], [14.02, 5.25, 4.02], [7.57, 6.85, 9.82], [6.47, 2.45, 5.93], [13.43, 4.62, 7.79], [6.84, 0.6, 2.61]], "Te": [[3.92, 0.57, 0.17], [5.77, 12.96, 6.44], [10.86, 2.89, 12.01], [3.8, 14.24, 10.46], [8.45, 10.34, 5.17], [6.36, 9.64, 12.91], [12.93, 5.94, 11.99], [3.46, 10.27, 9.29], [10.96, 0.99, 1.74], [9.6, 14.16, 5.14], [7.74, 5.85, 5.59], [7.93, 0.15, 13.61], [10.96, 3.73, 5.16], [6.66, 7.66, 2.12], [13.97, 8.26, 8.91], [4.68, 4.21, 2.0], [12.62, 11.14, 5.83], [14.04, 8.93, 2.5], [3.28, 10.24, 1.14], [9.65, 7.45, 13.38], [6.03, 5.8, 12.73], [1.79, 12.04, 12.82], [10.84, 11.64, 1.9], [0.21, 12.7, 9.04], [8.55, 4.32, 1.35], [2.05, 7.85, 12.3], [11.61, 1.0, 8.62], [3.17, 0.7, 4.25], [7.81, 0.31, 9.62], [14.32, 1.18, 5.35], [2.43, 3.61, 12.19], [2.31, 11.21, 5.34]]}}, "density": {"method": "The volume that VASP's r²SCAN+rVV10 gave after the learned potential's quench.", "known_error": "It was about 4% under the measured density in 32 chalcogenide glasses and films.", "g_per_cm3": 5.14}, "thermal_conductivity": {"method": "Calculated by the harmonic theory of Allen and Feldman, in r²SCAN+rVV10 without spin, by our plane-wave PAW DFT code. That relaxed the cell's atoms again at its volume, to 0.003 eV/Å, and found its force constants by perturbation theory, at 300 eV and Γ. They were interpolated to 4×4×4 wavevectors, with the long-ranged forces of the Born charges. A mode's diffusivity sums its couplings to the others by the heat flux, and we gave that sum's delta function a Gaussian's standard deviation of 0.36 meV, which is four spacings of the lower half of the modes. The modes have Bose–Einstein statistics, and the structure is frozen at every temperature. Anharmonicity, the long free paths of sound waves, any electrons' heat and a film's interfaces are left out.", "known_error": "It usually reads low, and it failed its check on changes. For about 35 chalcogenide glasses and films at room temperature, it gave a median of about 0.75 of the measured value, and 0.6 to 1.15 for eight in ten. Most bulk selenides read about 0.7, as did Ge₂Sb₂Te₅, the best-measured film, while one laboratory's films and two Te-rich glasses mostly read high. It followed the changes among bulk Ge–Ga–Se glasses, but among like tellurides it did worse than assuming none. Other temperatures are unchecked, and many such glasses soften or crystallise below 600 K.", "at_300_k_w_per_m_k": 0.164, "along_x_y_and_z_at_300_k_w_per_m_k": [0.161, 0.153, 0.179], "by_temperature_w_per_m_k": {"100 K": 0.151, "150 K": 0.159, "200 K": 0.162, "250 K": 0.164, "300 K": 0.164, "400 K": 0.165, "500 K": 0.166, "600 K": 0.166}}, "dielectric_response": {"method": "Perturbation theory in r²SCAN+rVV10 by our DFT code, on one shifted k-point, with the ions' part from the harmonic modes at Γ. One soft mode can dominate that part in a cell.", "known_error": "These weren't checked against measurements, and defect levels in a quenched cell's gap can inflate them. In 99 chalcogenide cells the electronic constant was a median 6% above that of a method in VASP, and the static one 9%. In this cell, the program warned that the k-points may be too few for this response.", "electronic_dielectric_constant": 13.5, "static_dielectric_constant": 24.8, "mean_born_charges_e": {"Ge": 2.33, "Se": -2.02, "Te": -1.68}}, "notes_on_the_results": {"remarks": ["2 of the 6 melts showed Bragg peaks at first, and ended amorphous only when cooled again, faster."]}, "run_times": ["r²SCAN+rVV10 relaxation, perturbation theory with a field and Allen–Feldman sums in our DFT code (100 atoms): 989 s on 16 vCPUs (AMD EPYC)."]}